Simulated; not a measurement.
{"formula": "TlPbTmCl6", "space_group": "P-31c", "property": "refractive index and optical absorption", "method": {"name": "r²SCAN+rVV10 by independent particles, moved to HSE06's gap, without excitons, local fields, phonons or spin–orbit coupling", "program": "our DFT code", "known_error": "We have no test with 4f electrons held in the core, and in our tests on 54 other crystals with direct gaps over 1.2 eV, it missed the refractive index measured below the gap by 3% on average."}, "notes": ["If p, d or f levels of Tl and Pb form a band edge, spin–orbit coupling mixes them, which can shrink the spread between polarisations. The 4f electrons of Tm are held in the core, so every transition from or to them is missing, and the real crystal can absorb light below these onsets.", "The onsets share the error of HSE06's gap. In our tests on ten halides of Tl or Pb, HSE06 without spin–orbit coupling missed the measured gap by 0.3 eV on average, either way.", "In our tests on five halides of Tl or Pb, HSE06's gap with the coupling was 0.4 to 1.0 eV narrower than the measured one.", "The remaining notes are on the crystal's structure and ground state.", "Tm is calculated as trivalent, with its 4f electrons held in the core, so their moment and levels are left out. Its PAW file is pslibrary's, regenerated with an added f projector that was set by agreement with VASP.", "Tm's empty 4f level may really lie below the conduction band, and narrow the gap.", "The gap in r²SCAN+rVV10 is usually too narrow, unless a real 4f level lies inside it.", "With spin–orbit coupling a gap in r²SCAN+rVV10 is usually too narrow, so it needn't be nearer the real one than the gap without.", "The ground state's values with spin–orbit coupling are our DFT code's without it, plus the changes that VASP finds in r²SCAN, since our DFT code can't add it with our PAW files that hold 4f electrons in the core."], "caution": "Some of these results are doubtful; see the notes after them.", "values": {"refractive_index_at_long_wavelengths": 1.86, "electronic_permittivity": 3.48, "refractive_index_at_589_nm": 1.91, "refractive_index_at_589_nm_by_polarisation": {"across c": 1.93, "along c": 1.87}, "birefringence_at_long_wavelengths": 0.051, "birefringence_at_589_nm": 0.057, "abbe_number": 26, "onset_of_direct_absorption_at_1_per_μm_eV": 5.02, "onset_above_band_gap_eV": 0.04, "onset_of_direct_absorption_at_10_per_μm_eV": 5.48, "direct_absorption_at_589_nm_per_μm": 0, "efficiency_of_an_ideal_solar_cell_0.5_μm_thick_by_direct_absorption_percent": 0.0}, "structure": {"cell": {"a": 7.241, "c": 12.646}, "sites": [["Tl", "2b", 0, 0, 0], ["Pb", "2c", "1/3", "2/3", 0.25], ["Tm", "2d", "2/3", "1/3", 0.25], ["Cl", "12i", 0.0299, 0.3854, 0.6313]], "relaxed_in": "r²SCAN+rVV10", "starting_structure": "a calculated one from the Alexandria database"}, "ground_state": {"method": "r²SCAN+rVV10", "program": "our DFT code", "energy_above_hull_meV_per_atom": 30, "magnetic_order_without_4f_moments": "none"}, "notes_on_the_results": {"notes": ["Every transition is moved up by 0.57 eV, which makes the least direct gap 4.97 eV, as in HSE06. That is also its band gap.", "The transition across r²SCAN+rVV10's least direct gap, at Γ, is allowed: its Kane energy 2|p|²/m is 1.25 eV, as a mean over polarisations (0.00 across c and 3.7 along c).", "Some polarisation reaches 1 per μm at 4.97 eV, and at 5.32 eV all of them do, a spread of 0.34 eV. By axis, it is first reached at 5.32 eV across c and 4.97 eV along c.", "Up to 12 eV, the mean ε₂, smoothed by 0.1 eV, has peaks of 5.8 at 6.0 eV, 6.4 at 7.0 eV, 2.6 at 8.8 eV and 3.4 at 10.7 eV.", "Spin–orbit coupling, which is left out, narrows the least direct gap by an estimated 0.63 eV, and may move the onsets by as much.", "The remaining notes are on the crystal's structure and ground state.", "The ground state's band edges weren't searched for again with spin–orbit coupling, so its gap with that may be too wide."]}, "run_times": {"this_property": ["Our DFT code, HSE06 single point with band energies (18 atoms, 12 k-points, bands at 3 k-points): 2.6 min on 16 vCPUs (Intel Xeon).", "Our DFT code, r²SCAN+rVV10 single point with independent-particle optics (18 atoms, 48 k-points, 190 bands, k·p interpolation between the k-points): 2.2 min on 4 vCPUs (Intel Xeon).", "Our DFT code, r²SCAN+rVV10 single point with independent-particle optics (18 atoms, 48 k-points, 1 k-point for the optics, 58 empty bands): 61 s on 4 vCPUs (Intel Xeon).", "Together these used 54 vCPU-minutes."]}}